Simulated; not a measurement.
{"formula": "Ca2Pt3AuGa4", "space_group": "P-4m2", "property": "optical response and colour of a metal", "method": {"name": "r²SCAN", "program": "dft", "known_error": "In our tests on 21 metals, its reflectance near 633 nm missed the measured one by 4 percentage points in the median, but by 19 to 28 in copper, TiN and AuAl₂, and in an earlier test by 38 in VN."}, "notes": ["The spectrum is that of independent particles, without local fields or spin–orbit coupling. The free electrons' damping isn't calculated, but taken as 0.1 eV. The transitions between bands are smeared by 0.1 eV, and their lifetimes, which would smooth peaks and dips, are left out.", "A reflectance is a flat surface's at normal incidence, and the colour is that of its mirror reflection in daylight. They and ε are means over polarisations. The film is free-standing and has that mean ε, and the sunlight is AM1.5G. The sphere is far smaller than the wavelength, and a value for a range is a mean over photon energy.", "The lowest plasmon is taken as the first energy at which ε₁ rises through zero with an ε₂ under 2, or under 5 if that zero is sharp. The strongest peak of energy loss can lie far higher. Over 8 eV ε₁ often grazes zero, so the plasmon can be many eV wide, and another zero could have counted. Its energy hasn't been tested against measurement."], "structure": {"cell": {"a": 4.331, "c": 10.235}, "sites": [["Ca", "2g", 0, 0.5, 0.2511], ["Pt", "1a", 0, 0, 0], ["Pt", "2g", 0, 0.5, 0.629], ["Au", "1b", 0.5, 0.5, 0], ["Ga", "1c", 0.5, 0.5, 0.5], ["Ga", "1d", 0, 0, 0.5], ["Ga", "2g", 0, 0.5, 0.8684]], "relaxed_in": "r²SCAN", "starting_structure": "a calculated one from the Alexandria database"}, "values": {"unscreened_plasma_energy_of_free_electrons_eV": 4.98, "least_unscreened_plasma_energy_over_polarisations_eV": 3.77, "polarisation_of_plasmon_and_onset": "across c", "lowest_plasmon_eV": 12.23, "interband_onset_eV": null, "reflectance_percent": {"450 nm": 62, "550 nm": 63, "633 nm": 70, "650 nm": 71}, "permittivity_at_633_nm": {"ε1": -12, "ε2": 11}, "interband_ε2": {"0.5 eV": 98, "0.75 eV": 75, "1 eV": 44, "1.25 eV": 25, "1.5 eV": 19, "2 eV": 11, "3 eV": 5.3, "5 eV": 6.0}, "plasmonic_quality_−ε1/ε2_at_633_nm": 1.1, "colour_CIELAB": {"L*": 84, "a*": 3, "b*": 3, "C*": 4}, "sunlight_absorbed_by_an_opaque_piece_percent": 29, "daylight_through_a_10_nm_film_percent": 36, "width_of_hyperbolic_range_eV": 0.0, "absorption_of_a_small_sphere_in_water_um2_per_um3": {"400 to 700 nm": 29, "700 to 1350 nm": 3.7}, "mean_interband_ε2_from_800_to_2500_nm": 49}, "ground_state": {"method": "r²SCAN", "program": "dft", "energy_above_hull_meV_per_atom": 16, "magnetic_order": "none"}, "notes_on_the_results": {"notes": ["The free electrons' plasma energy is 4.98 eV (5.5 across c and 3.8 along c). The plasmon is given for light polarised across c, where the crystal conducts best. That polarisation's ε₁ first rises through zero at 4.30 eV, but with an ε₂ of 4.7 that is too damped to count as a plasmon. With such a loss a zero counts only if its width is under a fifth of its energy, and this one's width is 1.98 eV. The lowest zero that is sharp, or has little loss, is the plasmon at 12.23 eV.", "Up to 8 eV, the mean ε₂ of the transitions between bands has a local peak of 6.1 at 5.0 eV. For light polarised across c, the ε₂ of the transitions between bands is already over 1 at 0.3 eV, the lowest energy that is looked at, so no onset is given. A clear window, in which it stays under 1 just above the plasmon, is looked for only where the plasmon lies under 5 eV.", "At 633 nm, by axis, ε is −8.7 + 11i across c and −19 + 13i along c. Depending on the polarisation, it reflects 64% across c and 80% along c, a contrast of 15 points by the unrounded values.", "Between 0.5 and 5 eV, a small sphere of it in water absorbs with its most prominent peak at 3.00 eV, where its cross-section for each volume is 62 μm² per μm³ and ε is −2.8 + 3.7i for the polarisation that absorbs most. The sphere's plasmon needs ε₁ near −3.5 and a small ε₂.", "From 7.79 eV to 8 eV, the highest that is looked at, ε₁ is negative for one polarisation and positive for another, and that is the widest of several such stretches. But to count as hyperbolic it has to be larger in size than ε₂ in both, and no such range is 0.05 eV wide. Within that stretch it comes nearest at 7.95 eV, where ε is 0.13 + 4.5i across c and −0.11 + 3.7i along c."]}, "run_times": {"this_property": ["r²SCAN single point with independent-particle optics (10 atoms, 294 k-points, 147-point k-mesh for the optics, 159 bands, k·p interpolation between the k-points): 2.1 min on 4 vCPUs (AMD EPYC)."]}}